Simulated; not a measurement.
{"formula": "Ba2BiCuS5", "space_group": "Cmc2_1", "property": "relaxed structure and formation energy", "method": {"name": "r²SCAN+rVV10", "program": "dft"}, "notes": ["The values with spin–orbit coupling rest on a further run, with no atom moved and the spins started along c. All the others leave it out. In our tests on four compounds of Pb, formation energies lay 0.12 eV per atom below measured enthalpies on average without the coupling, and 0.03 below with it.", "The hull is built from a list of measured and predicted phases of these elements, in the same method. Most of those were relaxed by a learned potential and then loosely by DFT, which in a few left the potential's cell as it was.", "In our tests the cohesive energies of 22 transition metals missed by 0.4 eV per atom on average, and a compound carries its elements' errors in proportion.", "Without spin–orbit coupling, which lowers free atoms of Tl, Pb, Bi and Po, the cohesive energy is too high.", "A label such as Ba1 counts that element's sites, in the structure's order.", "The formation energy is relative to bcc Ba, rhombohedral Bi, fcc Cu and orthorhombic S₈.", "Our list of phases has no other structure of this formula, so none was compared.", "r²SCAN+rVV10 can give a metal moments that are too large, or that the real one lacks, and can choose the wrong order."], "caution": "Some of these results are doubtful; see the notes after them.", "structure": {"cell": {"a": 4.167, "b": 17.708, "c": 12.677}, "sites": [["Ba", "4a", 0, 0.1138, 0], ["Ba", "4a", 0, 0.1287, 0.3598], ["Bi", "4a", 0, 0.1998, 0.6616], ["Cu", "4a", 0, 0.4522, 0.2743], ["S", "4a", 0, 0.0277, 0.7092], ["S", "4a", 0, 0.2937, 0.0159], ["S", "4a", 0, 0.3248, 0.3165], ["S", "4a", 0, 0.345, 0.6787], ["S", "4a", 0, 0.4908, 0.9345]], "relaxed_in": "r²SCAN+rVV10", "before_relaxation": {"source": "a calculated one from the Alexandria database", "space_group": "Cmc2_1", "cell": {"a": 4.174, "b": 18.172, "c": 12.958}, "sites": [["Ba", "4a", 0, 0.1193, 0], ["Ba", "4a", 0, 0.1262, 0.3633], ["Bi", "4a", 0, 0.2034, 0.6678], ["Cu", "4a", 0, 0.4423, 0.2925], ["S", "4a", 0, 0.0371, 0.7318], ["S", "4a", 0, 0.2955, 0.0222], ["S", "4a", 0, 0.3137, 0.3207], ["S", "4a", 0, 0.3472, 0.6805], ["S", "4a", 0, 0.4928, 0.9415]]}}, "values": {"formation_energy_eV_per_atom": -1.22, "energy_above_hull_meV_per_atom": 102, "cohesive_energy_eV_per_atom": 4.17, "band_gap_eV": 0.0, "states_at_fermi_level_per_eV_per_atom": 0.4, "unenhanced_sommerfeld_coefficient_mJ_per_K2_per_mol_of_atoms": 0.94, "density_g_per_cm3": 5.02, "volume_Å3_per_atom": 25.98, "magnetic_order": "antiferromagnetic", "kind_of_order_is_decided_in_this_method": false, "net_moment_μB_per_formula_unit": 0.0, "formation_energy_with_spin_orbit_eV_per_atom": -1.183, "band_gap_with_spin_orbit_eV": 0.0, "states_at_fermi_level_with_spin_orbit_per_eV_per_atom": 0.41, "dimensions_of_bonding": 3, "is_polar": true, "nearest_neighbours_Å": {"Cu–S": 2.27, "Bi–S": 2.58, "Ba–S": 3.12}, "neighbours": {"Ba1": "8 S at 3.13 to 3.65 Å [1 more S at 3.99 Å]", "Ba2": "8 S at 3.12 to 3.52 Å", "Bi": "6 S at 2.58 to 3.11 Å [BiS₆ octahedron, uneven bonds, angles 74 to 100°]", "Cu": "4 S (3 at 2.27 and 1 at 2.32 Å) [CuS₄, with angles of 103, 104, 105 and 133°]", "S1": "2 Cu at 2.27 Å (133° apart), 1 Bi at 3.11 Å and 2 Ba at 3.36 and 3.65 Å", "S2": "2 Bi at 2.79 Å (97° apart) and 3 Ba at 3.19 Å", "S3": "1 Cu at 2.32 Å, 2 Bi at 2.90 Å and 3 Ba (2 at 3.31 and 1 at 3.52 Å)", "S4": "1 Bi at 2.58 Å and 4 Ba (2 at 3.14 and 2 at 3.16 Å)", "S5": "1 Cu at 2.27 Å and 4 Ba (2 at 3.12 and 2 at 3.13 Å)"}, "shortest_distances_of_other_pairs_Å": {"Bi–Cu": 3.69, "Ba–Cu": 3.73}, "lowest_mixture_of_other_formulas": [{"formula": "BaCuS2", "space_group": "P4/nmm", "share_of_atoms": 0.444, "formation_energy_eV_per_atom": -1.389, "structure_is_from": "the Materials Project"}, {"formula": "BaBi2S4", "space_group": "P-6", "share_of_atoms": 0.389, "formation_energy_eV_per_atom": -1.084, "structure_is_from": "the Materials Project"}, {"formula": "BaS3", "space_group": "P-42_1m", "share_of_atoms": 0.111, "formation_energy_eV_per_atom": -1.321, "structure_is_from": "the Materials Project"}, {"formula": "BaS", "space_group": "Fm-3m", "share_of_atoms": 0.056, "formation_energy_eV_per_atom": -2.448, "structure_is_from": "the Materials Project"}], "energy_above_that_mixture_meV_per_atom": 102}, "notes_on_the_results": {"notes": ["DFT reaches this structure both by itself and after a learned potential has taken the relaxation's first steps. No distortion of lower symmetry was looked for, except any that an order of spins or orbitals brings, so the crystal may be unstable against one.", "The states at the Fermi level are averaged over about 0.1 eV. Its bands overlap so little that this average may be what gives it most of them, so they and the Sommerfeld coefficient are only rough.", "Through its 8 S, Ba1 shares faces with 3 Ba, edges with 3 Ba, 3 Bi and 2 Cu, and corners with 4 Ba, 3 Bi and 2 Cu. Through its 8 S, Ba2 shares faces with 3 Ba, edges with 3 Ba, 3 Bi and 2 Cu, and corners with 4 Ba, 3 Bi and 1 Cu. Through its 6 S, Bi shares edges with 6 Ba, 2 Bi and 2 Cu, and corners with 6 Ba. Through its 4 S, Cu shares edges with 4 Ba and 2 Bi, and corners with 3 Ba and 2 Cu (Cu–S–Cu 133°).", "The magnetic order is undecided, since the lowest states are too close to rank with confidence.", "In its magnetic order, a distortion shifts atoms by up to 0.03 Å, which is averaged out in the structure that is given.", "Any gap is under 0.05 eV, as the valence and conduction bands touch or nearly do. They are at most 0.01 eV apart."], "on_the_method": {"known_error": "On compounds with a large volume per atom in our tests, it missed measured formation enthalpies by 0.06 eV per atom and volumes by 1.7% on average. Its competing phases and elements may have used any of our builds. Put on one zero, their energies agreed within 0.13 meV per atom in nine of ten, but about one magnetic run in fifty ended in another state."}}, "run_times": {"relaxation_and_ground_state": ["The learned potential PET-MAD, first guess at the structure, which DFT may not use (18 atoms): 13 s on 4 vCPUs (AMD EPYC).", "r²SCAN+rVV10 single point, 2 runs (18 atoms, 20 k-points, spin-polarised): 34 to 35 s each on 4 vCPUs (AMD EPYC).", "r²SCAN+rVV10 single point, 17 runs: from 10 s (18 atoms, 80 k-points, light settings) to 3.3 min (72 atoms, 48 k-points, spin-polarised) on 16 vCPUs (AMD EPYC), summing to 15 min.", "r²SCAN+rVV10 relaxation, 3 runs (spin-polarised): from 41 s (18 atoms, 40 k-points, 6 steps) to 4.0 min (72 atoms, 24 k-points, 8 steps) on 16 vCPUs (AMD EPYC), summing to 5.5 min.", "r²SCAN+rVV10 single point with band energies (72 atoms, 48 k-points, bands at 76 k-points, spin-polarised): 13 min on 16 vCPUs (AMD EPYC).", "r²SCAN+rVV10 single point with density of states (72 atoms, 18 k-points, 144-point k-mesh for the density of states, spin-polarised): 34 min on 16 vCPUs (AMD EPYC).", "r²SCAN+rVV10+SOC single point with density of states (72 atoms, 18 k-points, 144-point k-mesh for the density of states): 3.7 h on 32 vCPUs (AMD EPYC).", "Together these used 137 vCPU-hours."]}}